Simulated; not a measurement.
{"case": "S in place of N at the interface of Pt(311) on GaN(10-10)", "method": "The results below are calculated by density functional theory, and not measured. Each follows the name of its functional. The learned potential PET-MAD relaxed 84 starting structures. From its lowest and displacements of the best, r²SCAN in our DFT code (PAW, 500 eV, Gaussian smearing of 0.1 eV) relaxed 18 to 0.02 eV/Å on a shifted 4×3 k-mesh, and gave the listed sites' values on 7×5. The slab has a dipole correction. Its two ends are held, at the distance that PET-MAD's relaxation or else the clean cell gave, unless r²SCAN's stress across it was over 0.3 GPa and so reset that. HSE06, also in our DFT code, ran on the whole cell at r²SCAN's structures. Its value is its difference from r²SCAN on 4×3, added to r²SCAN's. Taking that on 2×2 instead moves the energies and shifts that are given by up to 0.05 eV. For 3 of HSE06's sites our DFT code warned that a state with a gap or unpaired electrons might lie lower, which wasn't pursued. Band edges are the bulk crystal's in the same functional, placed in the cell by the potential at its atoms. For the lower density, only each region's lowest site, and any undistorted rival of a distorted one, were relaxed again by r²SCAN in a wider cell, with spin where they had it and values on 3×3. The meshes leave a change of under about 0.03 eV between the densities unresolved. A site has spin only where a moment is given. Nothing has spin–orbit coupling.", "check_against_measurements": "Too few measurements were found to check this method on compounds: r²SCAN missed 5 measured shifts of the barrier, all but one by hydrogen at an unknown density, by 0.06 eV (root mean square), against 0.14 eV for guessing no change. At contacts on Si and Ge the same method failed its checks of both segregation energies and shifts. No measurement tested a segregation or partition energy at a contact on a compound, which site is lowest, the barriers themselves, or any value in HSE06 or at the lower density.", "numerical_checks": "In 24 cases at contacts, r²SCAN single points in VASP came within 0.08 eV of our DFT code's for one segregation energy each and any shift, and a finer k-mesh moved those by up to 0.04 eV. A longer search found no lower site for that energy but for a form of Se in Si that only a dense sheet can take. A slab thinner by a fifth moved four dopants' energies at one contact by up to 0.07 eV from the semiconductor's interior and 0.13 eV from the metal's.", "limits": "This is one ordered interface at 0 K, with one dopant atom in each cell. It has no steps, dislocations, vacancies, clusters or second phases, which can dominate a real sample, and nothing tests whether so much of the dopant would dissolve.", "interface": "Calculated figures here are r²SCAN's, unless another method is named. Pt (fcc, space group Fm-3m, with a = 3.94 Å before straining) is laid with its (311) face on GaN(10-10), and its [1 −2 −1] direction along the semiconductor's [1 −2 1 0]. The semiconductor has r²SCAN's own lattice, and the contact is strained to fit it, by −1.1% along that direction and −2.8% across it. That leaves it under a mean compression of 3.6 GPa, which a relaxed film lacks. That stress raises a dopant's energy inside the contact by about 0.11 eV for each 5 Å³ that it adds, and does the opposite for one that shrinks the crystal. This orientation was picked because it fits a small cell, and needn't be the one in which a real film grows. The GaN ends in a plane of 3 Ga and 3 N. The next plane has 1 Pt, and the one over it 4 Pt. At the interface, 1 Pt lies off the contact's own sites, and is counted with it. The bonds from the semiconductor to the contact, up to 1.2 times the sum of the covalent radii, are 4 Ga–Pt of 2.41 to 2.87 Å and 3 N–Pt of 2.08 to 2.10 Å. The contact lacks 1 Pt, whose site 2.3 Å over the boundary is empty. The slab has 23 Å of the semiconductor under 15 Å of the contact. The contact's far face is held on the strained crystal's sites, and is bare. Hydrogen closes every bond of the semiconductor's far face. The learned potential PET-MAD searched over where the contact begins and how the two lie, with single atoms of Pt added or removed, and r²SCAN relaxed 10 of its lowest structures. The lowest of those was taken. Short anneals with that potential then found no lower arrangement of the same atoms. The search may have missed a lower structure, and kept only abrupt ones, so any mixing or further reaction of the two crystals is left out. The structure wasn't compared with a measured one.", "definitions": "The segregation energy is that of the cell with S on the lowest site found at the interface, less that with it on the lowest found in one side's interior, both in place of N. It is negative where the dopant prefers the interface, which reaches from about 4.0 Å under the boundary to 4.1 Å over it. The boundary is the height at which GaN, below, meets Pt. The energies in sites count from that lowest site at the interface. Every cell is neutral and has one dopant, so in an interior too the dopants form a sheet. Its carriers can pass to the other side, 1 to 2 nm away, so that reference isn't a bulk crystal's at a set Fermi level. The shift is the doped cell's barrier for electrons less the clean cell's, from the electrostatic potential at the deep atoms of each side, so that it includes any band bending in the first 1 to 2 nm. The barrier for holes changes by as much the other way. A barrier lies between the Fermi level and a band edge of bulk GaN, and is negative where the Fermi level is in that band. It wasn't tried in place of Ga or Pt or as an interstitial, where it may lie lower.", "warnings": ["Inside GaN the dopant trades some charge with Pt, which lowers that reference by an amount that depends on its depth and density.", "Some of these results are doubtful; see the notes after them."], "dopant_density_in_1e14_per_cm2": 2.02, "segregation_energy_eV": {"from the interior of GaN": {"r2SCAN": -2.64, "HSE06": -2.74}}, "electron_barrier_shift_eV": {"r2SCAN": -0.52, "HSE06": -0.59}, "lowest_site_at_the_interface": {"relaxed_in": "r2SCAN", "place": "the first atomic layer of GaN", "sort": "in place of N", "height_over_the_boundary_A": -0.6, "neighbours": "3 Ga at 2.27 to 2.31 Å and 1 Pt at 2.30 Å", "replaces_atom": 94}, "barriers_eV": {"r2SCAN": {"clean": {"for electrons": 1.44, "for holes": 0.92}, "doped": {"for electrons": 0.92, "for holes": 1.44}}, "HSE06": {"clean": {"for electrons": 1.94, "for holes": 1.25}, "doped": {"for electrons": 1.35, "for holes": 1.84}}}, "at_a_lower_density_in_r2SCAN": {"dopant_density_in_1e14_per_cm2": 0.67, "segregation_energy_eV": {"from the interior of GaN": -1.8}, "electron_barrier_shift_eV": -0.15, "neighbours_at_the_interface": "3 Ga at 2.28 to 2.30 Å and 1 Pt at 2.28 Å"}, "sites": [{"relaxed_in": "r2SCAN", "place": "the interior of GaN", "sort": "in place of N", "height_over_the_boundary_A": -12.0, "neighbours": "4 Ga at 2.23 to 2.29 Å", "replaces_atom": 78, "counts_as_the_interface": false, "energy_eV": {"r2SCAN": 2.64, "HSE06": 2.74}, "raises_the_upper_ends_levels_against_the_lowers_by_eV": {"r2SCAN": 2.3}}, {"relaxed_in": "r2SCAN", "place": "the sixth atomic layer of GaN", "sort": "in place of N", "height_over_the_boundary_A": -7.5, "neighbours": "4 Ga at 2.24 to 2.27 Å", "replaces_atom": 64, "counts_as_the_interface": false, "energy_eV": {"r2SCAN": 2.15}, "raises_the_upper_ends_levels_against_the_lowers_by_eV": {"r2SCAN": 1.81}}, {"relaxed_in": "r2SCAN", "place": "the third atomic layer of GaN", "sort": "in place of N", "height_over_the_boundary_A": -3.5, "neighbours": "4 Ga at 2.24 to 2.52 Å", "replaces_atom": 110, "counts_as_the_interface": true, "energy_eV": {"r2SCAN": 0.98, "HSE06": 0.94}, "electron_barrier_shift_eV": {"r2SCAN": -1.19, "HSE06": -1.3}}, {"relaxed_in": "r2SCAN", "place": "the second atomic layer of GaN", "sort": "in place of N", "height_over_the_boundary_A": -1.8, "neighbours": "4 Ga at 2.24 to 2.33 Å", "replaces_atom": 92, "counts_as_the_interface": true, "energy_eV": {"r2SCAN": 0.89}, "electron_barrier_shift_eV": {"r2SCAN": -0.56}}, {"relaxed_in": "r2SCAN", "place": "the first atomic layer of GaN", "sort": "in place of N", "height_over_the_boundary_A": -0.7, "neighbours": "3 Ga at 2.24 to 2.28 Å and 1 Pt at 2.28 Å", "replaces_atom": 114, "counts_as_the_interface": true, "energy_eV": {"r2SCAN": 0.38}, "electron_barrier_shift_eV": {"r2SCAN": -0.49}}, {"relaxed_in": "r2SCAN", "place": "the first atomic layer of GaN", "sort": "in place of N", "height_over_the_boundary_A": -0.7, "neighbours": "3 Ga at 2.24 to 2.33 Å and 1 Pt at 2.30 Å", "replaces_atom": 104, "counts_as_the_interface": true, "energy_eV": {"r2SCAN": 0.27}, "electron_barrier_shift_eV": {"r2SCAN": -0.54}}, {"relaxed_in": "r2SCAN", "place": "the first atomic layer of GaN", "sort": "in place of N", "height_over_the_boundary_A": -0.6, "neighbours": "3 Ga at 2.27 to 2.31 Å and 1 Pt at 2.30 Å", "replaces_atom": 94, "counts_as_the_interface": true, "energy_eV": {"r2SCAN": 0.0, "HSE06": 0.0}, "electron_barrier_shift_eV": {"r2SCAN": -0.52, "HSE06": -0.59}}], "change_in_an_electrons_potential_energy": {"about": "In r²SCAN, with the dopant on that lowest site: the median over the other atoms in slices of 4 Å, against the deep atoms of GaN.", "height_over_the_boundary_A": [-24, -22, -18, -14, -10, -6, -2, 2, 6, 10, 14], "eV": [0.0, 0.0, 0.0, 0.0, 0.0, 0.0, 0.07, 0.54, 0.52, 0.52, 0.52]}, "structures": {"about": "Cartesian positions in Å, both relaxed in r²SCAN. The doped one has the lowest site at the interface, and began from PET-MAD's relaxed structure. Atoms count from 1.", "cell": [[3.1829, 5.1839, 0.0], [-6.3657, 5.1839, 0.0], [0.0, 0.0, 54.2164]], "boundary_z": 32.01, "held_atoms": [1, 2, 3, 4, 17, 18, 19, 20, 33, 34, 35, 36, 49, 50, 51, 52, 53, 54, 141, 142, 149, 150, 157, 158, 165, 166], "clean": ["Ga 0.003 0.055 7.989", "N -3.180 8.450 8.123", "Ga -4.771 7.757 9.000", "N -4.771 5.823 8.976", "Ga -4.773 5.187 10.806", "N -1.590 8.416 10.818", "Ga -3.182 7.775 11.741", "N -3.182 5.823 11.734", "Ga -3.183 5.186 13.571", "N -3.183 3.232 13.575", "Ga -1.592 7.777 14.494", "N -1.592 5.824 14.492", "Ga -1.594 5.186 16.330", "N -1.594 3.233 16.331", "Ga -3.186 2.594 17.249", "N -0.002 5.825 17.249", "Ga 0.003 5.239 7.989", "N 0.003 3.266 8.123", "Ga -1.588 2.573 9.001", "N 1.595 5.823 8.976", "Ga 1.593 5.187 10.806", "N 1.593 3.232 10.818", "Ga 0.001 2.591 11.741", "N 0.001 0.639 11.734", "Ga -6.366 5.186 13.571", "N -3.183 8.416 13.575", "Ga -4.775 7.777 14.494", "N -4.775 5.824 14.492", "Ga -4.776 5.186 16.330", "N -1.594 8.417 16.331", "Ga -3.185 7.778 17.250", "N -3.185 5.825 17.249", "Ga -3.180 5.239 7.989", "N -3.180 3.266 8.123", "Ga -1.588 7.757 9.000", "N -1.588 5.823 8.976", "Ga -1.590 5.187 10.806", "N -1.590 3.232 10.818", "Ga -3.182 2.591 11.741", "N 0.001 5.823 11.734", "Ga 0.000 5.186 13.571", "N -0.001 3.233 13.575", "Ga -1.592 2.593 14.494", "N 1.591 5.824 14.492", "Ga 1.589 5.186 16.330", "N 1.589 3.233 16.331", "Ga -0.002 2.594 17.249", "N -0.002 0.641 17.249", "H 0.003 0.512 6.500", "H -3.180 8.093 7.168", "H 0.004 5.696 6.500", "H 0.003 2.909 7.168", "H -3.180 5.697 6.500", "H -3.180 2.909 7.168", "Ga -0.004 5.186 19.086", "N -0.004 3.233 19.086", "Ga -1.596 2.594 20.004", "N 1.587 5.825 20.005", "Ga 1.585 5.186 21.843", "N 1.585 3.233 21.843", "Ga -0.008 2.594 22.761", "N -0.009 0.641 22.765", "Ga 3.170 5.188 24.605", "N -3.191 8.418 24.598", "Ga -3.187 5.186 19.088", "N -3.187 3.233 19.087", "Ga -1.595 7.779 20.006", "N -1.595 5.826 20.006", "Ga -1.596 5.187 21.843", "N -1.597 3.234 21.841", "Ga -3.186 2.595 22.762", "N -0.005 5.826 22.762", "Ga -0.007 5.187 24.600", "N -0.011 3.234 24.596", "Ga -6.369 5.186 19.087", "N -3.187 8.417 19.087", "Ga -4.779 7.778 20.006", "N -4.778 5.825 20.008", "Ga -4.780 5.187 21.847", "N -1.596 8.418 21.845", "Ga -3.189 7.779 22.761", "N -3.186 5.826 22.764", "Ga -3.186 5.187 24.603", "N -3.184 3.234 24.599", "Ga 1.579 2.598 25.512", "N -4.782 5.829 25.510", "Ga -4.785 5.186 27.345", "N -1.593 8.418 27.337", "Ga -3.191 7.770 28.231", "N -3.190 5.826 28.246", "Ga -3.184 5.212 30.094", "N -3.186 3.259 30.089", "Ga -1.627 7.899 31.062", "N -1.657 5.940 31.061", "Ga -1.595 2.595 25.527", "N 1.576 5.827 25.530", "Ga 1.567 5.197 27.377", "N 1.577 3.245 27.344", "Ga 0.008 2.612 28.294", "N -0.010 0.662 28.254", "Ga -3.205 10.353 30.075", "N -3.207 8.422 30.034", "Ga -4.743 7.758 31.079", "N -4.803 5.825 30.945", "Ga -1.595 7.776 25.508", "N -1.592 5.822 25.527", "Ga -1.588 5.181 27.370", "N -1.593 3.229 27.372", "Ga -0.017 7.768 28.272", "N -0.019 5.814 28.350", "Ga -0.033 5.197 30.253", "N 0.025 3.252 30.167", "Ga -1.600 2.587 30.979", "N 1.622 5.834 31.016", "Pt 2.011 5.573 33.048", "Pt 0.577 2.207 34.222", "Pt 2.153 4.237 35.492", "Pt -5.792 6.114 36.656", "Pt -4.216 8.026 37.919", "Pt -1.785 3.054 33.333", "Pt -0.183 4.943 34.361", "Pt -1.847 1.635 35.580", "Pt -0.261 3.526 36.775", "Pt 1.338 5.441 37.948", "Pt -2.341 5.676 33.024", "Pt -1.047 7.704 34.253", "Pt -2.661 4.301 35.515", "Pt -1.091 6.170 36.737", "Pt -2.664 2.859 37.962", "Pt -4.751 4.704 32.700", "Pt -3.456 6.788 35.441", "Pt -1.843 8.773 36.655", "Pt -3.439 5.450 37.940", "Pt -3.514 8.194 33.199", "Pt -5.812 4.751 39.122", "Pt -4.232 6.637 40.386", "Pt -2.640 8.533 41.590", "Pt -4.232 5.237 42.849", "Pt -2.639 7.140 44.046", "Pt -4.255 3.844 45.312", "Pt -2.698 5.725 46.494", "Pt -1.103 7.622 47.716", "Pt -0.257 2.157 39.173", "Pt 1.342 4.051 40.374", "Pt -0.246 0.752 41.588", "Pt 1.346 2.649 42.826", "Pt -3.428 9.728 44.034", "Pt -5.047 6.437 45.300", "Pt -3.494 8.317 46.494", "Pt -5.081 5.030 47.716", "Pt -1.063 4.747 39.201", "Pt 0.533 6.641 40.410", "Pt -1.051 3.346 41.629", "Pt 0.549 5.241 42.846", "Pt -1.037 1.950 44.044", "Pt 0.526 3.844 45.300", "Pt 2.076 5.725 46.494", "Pt 0.489 2.438 47.716", "Pt -1.850 7.338 39.165", "Pt -3.448 4.044 40.408", "Pt -1.849 5.941 41.624", "Pt -0.257 7.830 42.865", "Pt -1.843 4.544 44.053", "Pt -0.274 6.433 45.310", "Pt -1.902 3.133 46.494", "Pt -0.307 5.030 47.716"], "doped": ["Ga 0.003 0.055 7.800", "N -3.180 8.450 7.934", "Ga -4.771 7.757 8.812", "N -4.771 5.823 8.787", "Ga -4.764 5.186 10.616", "N -1.580 8.415 10.629", "Ga -3.171 7.773 11.551", "N -3.172 5.821 11.544", "Ga -3.165 5.183 13.381", "N -3.164 3.229 13.385", "Ga -1.572 7.773 14.304", "N -1.573 5.820 14.302", "Ga -1.567 5.181 16.139", "N -1.566 3.228 16.141", "Ga -3.157 2.588 17.059", "N 0.025 5.819 17.058", "Ga 0.003 5.239 7.800", "N 0.003 3.266 7.934", "Ga -1.588 2.573 8.812", "N 1.595 5.823 8.787", "Ga 1.602 5.186 10.616", "N 1.603 3.231 10.629", "Ga 0.012 2.589 11.552", "N 0.011 0.637 11.544", "Ga -6.348 5.183 13.381", "N -3.164 8.413 13.385", "Ga -4.755 7.773 14.304", "N -4.756 5.821 14.302", "Ga -4.750 5.181 16.139", "N -1.566 8.412 16.141", "Ga -3.156 7.772 17.059", "N -3.158 5.819 17.058", "Ga -3.180 5.239 7.800", "N -3.180 3.266 7.934", "Ga -1.588 7.757 8.811", "N -1.588 5.823 8.787", "Ga -1.581 5.186 10.616", "N -1.580 3.231 10.629", "Ga -3.171 2.589 11.551", "N 0.011 5.821 11.544", "Ga 0.018 5.183 13.381", "N 0.018 3.229 13.385", "Ga -1.572 2.589 14.304", "N 1.610 5.820 14.302", "Ga 1.616 5.181 16.139", "N 1.617 3.228 16.141", "Ga 0.026 2.588 17.059", "N 0.025 0.635 17.059", "H 0.003 0.512 6.311", "H -3.180 8.093 6.979", "H 0.004 5.696 6.311", "H 0.003 2.909 6.979", "H -3.180 5.697 6.311", "H -3.180 2.909 6.979", "Ga 0.032 5.179 18.895", "N 0.033 3.226 18.896", "Ga -1.558 2.587 19.814", "N 1.623 5.817 19.814", "Ga 1.629 5.177 21.650", "N 1.631 3.224 21.653", "Ga 0.039 2.585 22.570", "N 0.037 0.632 22.569", "Ga 3.225 5.176 24.405", "N -3.136 8.406 24.410", "Ga -3.151 5.179 18.896", "N -3.150 3.226 18.896", "Ga -1.558 7.771 19.816", "N -1.559 5.818 19.814", "Ga -1.552 5.178 21.651", "N -1.551 3.225 21.650", "Ga -3.140 2.586 22.572", "N 0.039 5.817 22.570", "Ga 0.045 5.176 24.406", "N 0.043 3.224 24.406", "Ga -6.333 5.179 18.896", "N -3.150 8.410 18.897", "Ga -4.741 7.770 19.815", "N -4.741 5.817 19.816", "Ga -4.734 5.178 21.654", "N -1.550 8.409 21.654", "Ga -3.142 7.769 22.572", "N -3.140 5.816 22.573", "Ga -3.132 5.176 24.412", "N -3.130 3.223 24.411", "Ga 1.633 2.586 25.325", "N -4.730 5.818 25.312", "Ga -4.731 5.177 27.141", "N -1.525 8.407 27.153", "Ga -3.128 7.785 28.063", "N -3.132 5.833 28.041", "Ga -3.235 5.183 29.840", "N -3.114 3.261 29.900", "Ga -1.563 8.138 30.933", "S -1.551 5.883 31.198", "Ga -1.540 2.587 25.339", "N 1.632 5.818 25.327", "Ga 1.643 5.180 27.161", "N 1.635 3.231 27.157", "Ga 0.068 2.586 28.119", "N 0.050 0.644 28.059", "Ga -3.147 10.390 29.911", "N -3.152 8.445 29.856", "Ga -4.653 7.745 30.968", "N -4.755 5.817 30.796", "Ga -1.539 7.764 25.324", "N -1.537 5.810 25.340", "Ga -1.528 5.163 27.182", "N -1.531 3.214 27.187", "Ga 0.050 7.754 28.101", "N 0.057 5.796 28.144", "Ga 0.238 5.099 29.970", "N 0.104 3.197 29.992", "Ga -1.538 2.616 30.912", "N 1.714 5.864 30.871", "Pt 1.950 5.576 32.961", "Pt 0.469 2.233 34.210", "Pt 2.093 4.295 35.444", "Pt -5.877 6.147 36.653", "Pt -4.282 8.065 37.901", "Pt -1.890 3.077 33.263", "Pt -0.255 4.965 34.356", "Pt -1.932 1.672 35.541", "Pt -0.318 3.556 36.760", "Pt 1.283 5.479 37.928", "Pt -2.545 5.712 33.264", "Pt -1.158 7.793 34.273", "Pt -2.730 4.299 35.573", "Pt -1.156 6.207 36.732", "Pt -2.715 2.888 37.969", "Pt -4.854 4.689 32.610", "Pt -3.555 6.841 35.489", "Pt -1.924 8.816 36.682", "Pt -3.503 5.486 37.969", "Pt -3.648 8.207 33.151", "Pt -5.870 4.781 39.132", "Pt -4.274 6.669 40.395", "Pt -2.674 8.557 41.597", "Pt -4.257 5.254 42.852", "Pt -2.656 7.149 44.046", "Pt -4.261 3.849 45.310", "Pt -2.698 5.725 46.494", "Pt -1.103 7.622 47.716", "Pt -0.298 2.190 39.170", "Pt 1.302 4.081 40.365", "Pt -0.281 0.773 41.590", "Pt 1.320 2.666 42.826", "Pt -3.446 9.738 44.037", "Pt -5.056 6.441 45.303", "Pt -3.494 8.317 46.494", "Pt -5.081 5.030 47.716", "Pt -1.104 4.780 39.193", "Pt 0.497 6.668 40.405", "Pt -1.078 3.369 41.623", "Pt 0.526 5.259 42.845", "Pt -1.053 1.961 44.043", "Pt 0.519 3.849 45.298", "Pt 2.076 5.725 46.494", "Pt 0.489 2.438 47.716", "Pt -1.900 7.370 39.168", "Pt -3.487 4.070 40.412", "Pt -1.879 5.963 41.620", "Pt -0.279 7.847 42.860", "Pt -1.856 4.555 44.049", "Pt -0.282 6.439 45.310", "Pt -1.902 3.133 46.494", "Pt -0.307 5.030 47.716"]}, "notes_on_the_results": {"warnings": ["In r²SCAN a site about halfway to the interior of GaN differs from the like site there by −0.49 eV, so that reference depends on its depth or its neighbours.", "In r²SCAN the segregation energy from GaN changes by +0.84 eV at the lower density, so the main value isn't a lone dopant's."]}, "run_times": ["r²SCAN relaxation in our DFT code, 22 runs (166 atoms): 352 to 1,106 s each on 16 vCPUs (AMD EPYC).", "search of the dopant's sites with the learned potential PET-MAD (166 atoms): 262 s on 16 vCPUs (AMD EPYC).", "r²SCAN single point in our DFT code, 19 runs (166 atoms): 59 to 948 s each on 16 vCPUs (AMD EPYC).", "HSE06 single point in our DFT code, 4 runs (166 atoms): 518 to 1,030 s each on 60 vCPUs (Intel Xeon).", "HSE06 single point in our DFT code, 4 runs (166 atoms): 191 to 229 s each on 32 vCPUs (AMD EPYC).", "r²SCAN relaxation in our DFT code, 5 runs (498 atoms): 791 to 1,664 s each on 60 vCPUs (Intel Xeon).", "r²SCAN single point in our DFT code, 3 runs (498 atoms): 662 to 916 s each on 60 vCPUs (Intel Xeon).", "r²SCAN band edges of a bulk crystal in our DFT code, 2 runs (4 atoms): 7 to 9 s each on 16 vCPUs (AMD EPYC).", "HSE06 band edges of a bulk crystal in our DFT code (4 atoms): 11 s on 16 vCPUs (AMD EPYC)."]}